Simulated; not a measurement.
{"series": "A radical breaks one of a surface atom's bonds (the etchant: Cl; the surface: Si₀.₅Ge₀.₅(100)-(2×1), with one Cl on each dimer atom; the site: 6; the atom's end groups: Cl; the atom's bonds to the solid: 3; the atom that the radical attacks: the reacting one; the kind of bond: one to the solid)", "what_changes": "the bond", "about": "These values are gathered from the members' own records, and the series may have further members that aren't given here. A pair of members is compared in the methods that have both. The methods disagree on it if two put it in opposite orders, each by more than any stated margin, and it's otherwise too close to tell if one is within that margin. Signs are counted likewise. A percentage is null where the mean size is within the margin. Agreement between methods doesn't show that they're right.", "quantities": [{"quantity": "the adsorption energy, in eV", "methods_and_checks": [{"for": ["to *GeCl (a dimer bond)"], "about": "Plane-wave PAW DFT on slabs in the DFT code, with no zero-point terms. A learned potential proposed the structures, r²SCAN+rVV10 converged them, and any other method is a single point on those. For five abstractions of H from silanes and germane by H or Br atoms in the gas, whose measured activation energies are 0.03 to 0.22 eV, r²SCAN+rVV10 and HSE06-D3(BJ) gave no barrier, and CCSD(T) on r²SCAN+rVV10's paths was 67% too low, so all missed our mark. The highest step of one atom's removal didn't predict the measured activation energies of eight whole etches of Si and SiO₂, and missed our mark. Three of those, all by halogens or their atoms, had a stage for which no path to a stable product was found, and the other five were off by 0.8 eV on average (about 80%). RPBE has no dispersion term, so can put a state that dispersion binds, as it does a large adsorbed molecule, far too high. The methods' agreement is therefore also counted without it. A value “on a cluster” is a hybrid's on the slab, corrected to the named method on a cluster that is cut from it, and so isn't independent of that hybrid's."}, {"for": ["to *Si (a back bond)"], "about": "Plane-wave PAW DFT on slabs in the DFT code, with no zero-point terms. A learned potential proposed the structures, r²SCAN+rVV10 converged them, and any other method is a single point on those. For five abstractions of H from silanes and germane by H or Br atoms in the gas, whose measured activation energies are 0.03 to 0.22 eV, r²SCAN+rVV10 and HSE06-D3(BJ) gave no barrier, and CCSD(T) on r²SCAN+rVV10's paths was 67% too low, so all missed our mark. The highest step of one atom's removal didn't predict the measured activation energies of eight whole etches of Si and SiO₂, and missed our mark. Three of those, all by halogens or their atoms, had a stage for which no path to a stable product was found, and the other five were off by 0.8 eV on average (about 80%). RPBE has no dispersion term, so can put a state that dispersion binds, as it does a large adsorbed molecule, far too high. The methods' agreement is therefore also counted without it."}], "members": [{"member": "to *GeCl (a dimer bond)", "note": "Its own record lists a doubt.", "r²SCAN+rVV10": -0.32, "HSE06-D3(BJ)": -0.24, "rev-vdW-DF2": -0.44, "RPBE": -0.12, "ωB97M-V on a cluster": -0.22}, {"member": "to *Si (a back bond)", "note": "Its own record lists a doubt. A search for the etchant's first reaction there has a record of its own.", "r²SCAN+rVV10": -0.31, "HSE06-D3(BJ)": -0.23, "rev-vdW-DF2": -0.43, "RPBE": -0.11}], "agreement": {"margin": 0.03, "all methods but RPBE and ωB97M-V on a cluster": {"on_each_member's_sign": {"agree": 2, "disagree": 0}, "on_each_pair's_order": {"agree": 0, "disagree": 0, "too_close_to_tell": 1}}, "all methods": {"on_each_member's_sign": {"agree": 2, "disagree": 0}, "on_each_pair's_order": {"agree": 0, "disagree": 0, "too_close_to_tell": 1}}, "HSE06-D3(BJ) against r²SCAN+rVV10": {"on_each_member's_sign": {"agree": 2, "disagree": 0}, "on_each_pair's_order": {"agree": 0, "disagree": 0, "too_close_to_tell": 1}, "mean_difference": 0.08, "mean_absolute_difference_as_percent_of_the_mean_size": 25.4, "mean_absolute_difference_in_changes_between_members_as_percent_of_their_mean_size": null}, "rev-vdW-DF2 against r²SCAN+rVV10": {"on_each_member's_sign": {"agree": 2, "disagree": 0}, "on_each_pair's_order": {"agree": 0, "disagree": 0, "too_close_to_tell": 1}, "mean_difference": -0.12, "mean_absolute_difference_as_percent_of_the_mean_size": 38.1, "mean_absolute_difference_in_changes_between_members_as_percent_of_their_mean_size": null}, "RPBE against r²SCAN+rVV10": {"on_each_member's_sign": {"agree": 2, "disagree": 0}, "on_each_pair's_order": {"agree": 0, "disagree": 0, "too_close_to_tell": 1}, "mean_difference": 0.2, "mean_absolute_difference_as_percent_of_the_mean_size": 63.5, "mean_absolute_difference_in_changes_between_members_as_percent_of_their_mean_size": null}}}, {"quantity": "the reaction energy, in eV", "methods_and_checks": [{"for": ["to *GeCl (a dimer bond)"], "about": "Plane-wave PAW DFT on slabs in the DFT code, with no zero-point terms. A learned potential proposed the structures, r²SCAN+rVV10 converged them, and any other method is a single point on those. For five abstractions of H from silanes and germane by H or Br atoms in the gas, whose measured activation energies are 0.03 to 0.22 eV, r²SCAN+rVV10 and HSE06-D3(BJ) gave no barrier, and CCSD(T) on r²SCAN+rVV10's paths was 67% too low, so all missed our mark. The highest step of one atom's removal didn't predict the measured activation energies of eight whole etches of Si and SiO₂, and missed our mark. Three of those, all by halogens or their atoms, had a stage for which no path to a stable product was found, and the other five were off by 0.8 eV on average (about 80%). RPBE has no dispersion term, so can put a state that dispersion binds, as it does a large adsorbed molecule, far too high. The methods' agreement is therefore also counted without it. A value “on a cluster” is a hybrid's on the slab, corrected to the named method on a cluster that is cut from it, and so isn't independent of that hybrid's."}, {"for": ["to *Si (a back bond)"], "about": "Plane-wave PAW DFT on slabs in the DFT code, with no zero-point terms. A learned potential proposed the structures, r²SCAN+rVV10 converged them, and any other method is a single point on those. For five abstractions of H from silanes and germane by H or Br atoms in the gas, whose measured activation energies are 0.03 to 0.22 eV, r²SCAN+rVV10 and HSE06-D3(BJ) gave no barrier, and CCSD(T) on r²SCAN+rVV10's paths was 67% too low, so all missed our mark. The highest step of one atom's removal didn't predict the measured activation energies of eight whole etches of Si and SiO₂, and missed our mark. Three of those, all by halogens or their atoms, had a stage for which no path to a stable product was found, and the other five were off by 0.8 eV on average (about 80%). RPBE has no dispersion term, so can put a state that dispersion binds, as it does a large adsorbed molecule, far too high. The methods' agreement is therefore also counted without it."}], "members": [{"member": "to *GeCl (a dimer bond)", "note": "Its own record lists a doubt.", "r²SCAN+rVV10": -1.92, "HSE06-D3(BJ)": -1.87, "rev-vdW-DF2": -1.9, "RPBE": -1.1, "ωB97M-V on a cluster": -1.93}, {"member": "to *Si (a back bond)", "note": "Its own record lists a doubt. A search for the etchant's first reaction there has a record of its own. It's to the lowest product found. The first search's own product lies 0.34 eV lower in r²SCAN+rVV10, but is clearly another equation's.", "r²SCAN+rVV10": -1.58, "HSE06-D3(BJ)": -1.52, "rev-vdW-DF2": -1.59, "RPBE": -0.86}], "agreement": {"margin": 0.03, "all methods but RPBE and ωB97M-V on a cluster": {"on_each_member's_sign": {"agree": 2, "disagree": 0}, "on_each_pair's_order": {"agree": 1, "disagree": 0}}, "all methods": {"on_each_member's_sign": {"agree": 2, "disagree": 0}, "on_each_pair's_order": {"agree": 1, "disagree": 0}}, "HSE06-D3(BJ) against r²SCAN+rVV10": {"on_each_member's_sign": {"agree": 2, "disagree": 0}, "on_each_pair's_order": {"agree": 1, "disagree": 0}, "mean_difference": 0.055, "mean_absolute_difference_as_percent_of_the_mean_size": 3.1, "mean_absolute_difference_in_changes_between_members_as_percent_of_their_mean_size": 2.9}, "rev-vdW-DF2 against r²SCAN+rVV10": {"on_each_member's_sign": {"agree": 2, "disagree": 0}, "on_each_pair's_order": {"agree": 1, "disagree": 0}, "mean_difference": 0.005, "mean_absolute_difference_as_percent_of_the_mean_size": 0.9, "mean_absolute_difference_in_changes_between_members_as_percent_of_their_mean_size": 8.8}, "RPBE against r²SCAN+rVV10": {"on_each_member's_sign": {"agree": 2, "disagree": 0}, "on_each_pair's_order": {"agree": 1, "disagree": 0}, "mean_difference": 0.77, "mean_absolute_difference_as_percent_of_the_mean_size": 44.0, "mean_absolute_difference_in_changes_between_members_as_percent_of_their_mean_size": 29.4}}}]}